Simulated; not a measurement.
{"formula": "Sr2La6Cu7FeO20", "space_group": "Pm", "property": "magnetic ground state among collinear orders", "method": {"name": "r²SCAN+U (U = 3 eV on Cu and 2.5 eV on Fe)", "program": "dft", "known_error": "On oxides and halides with a U in our tests, it told rightly whether a magnet has a net moment or is an antiferromagnet in 158 of 184, missed measured ordered moments by 0.3 μB on average, and gave an order to 10 of 11 that really have none. Its competing phases and elements may have used any of our builds. Put on one zero, their energies agreed within 0.13 meV per atom in nine of ten, but about one magnetic run in fifty ended in another state."}, "notes": ["The moments are spins alone, and a site's is that within a sphere whose radius is about 0.4 of its atom's shortest bond.", "A label such as Cu1 counts that element's sites, in the structure's order.", "In our tests on ten oxides and oxychlorides of divalent Cu, the gap in r²SCAN with a U missed measured ones by 0.4 eV on average, and was from 1.0 too narrow to 0.4 too wide.", "Where Cu is beyond divalent, the gap and the moments can be false: r²SCAN with a U gave both to LaCuO₃, whose films are paramagnetic metals (Wang et al., arXiv:2504.07369, 2025)."], "caution": "Some of these results are doubtful; see the notes after them.", "values": {"magnetic_order": "antiferromagnetic", "kind_of_order_is_decided_in_this_method": true, "net_moment_μB_per_formula_unit": 0.0, "site_moments_μB": {"Cu1": [0.57, -0.57], "Cu2": [0.56, -0.56], "Cu3": [0.52, -0.52], "Cu4": [0.55, -0.55], "Cu5": [0.54, -0.54], "Cu6": [0.81, -0.81], "Cu7": [0.52, -0.52], "Fe": [3.84, -3.84], "O9": [0.03, -0.03], "O10": [0.06, -0.06], "O11": [0.05, -0.05], "O12": [0.03, -0.03], "O13": [0.06, -0.06], "O15": [0.04, -0.04], "O16": [0.05, -0.05], "O18": [0.05, -0.05], "O19": [0.05, -0.05], "O20": [0.07, -0.07]}, "list_of_orders": [{"order": "the ground state's order (spins opposed in all of the Cu6–Cu6 pairs at 3.93 Å, all of the Fe–Fe pairs at 3.93 Å, none of the Cu6–Fe pairs at 7.57 Å, none at 7.59 Å and none at 7.62 Å)", "energy_meV_per_magnetic_atom": -79}, {"order": "spins opposed in all of the Cu6–Cu6 pairs at 3.93 Å, all of the Fe–Fe pairs at 3.93 Å, all of the Cu6–Fe pairs at 7.57 Å, all at 7.59 Å and none at 7.62 Å", "energy_meV_per_magnetic_atom": -57}, {"order": "spins opposed in all of the Cu6–Cu6 pairs at 3.93 Å, all of the Fe–Fe pairs at 3.93 Å, none of the Cu6–Fe pairs at 7.57 Å, all at 7.59 Å and none at 7.62 Å", "energy_meV_per_magnetic_atom": -56}, {"order": "parallel spins on Cu6 and Fe with Cu1, Cu4 and Cu5 opposed (0.6 μB on only 4/7 of the Cu)", "energy_meV_per_magnetic_atom": 0}]}, "structure": {"cell": {"a": 10.734, "b": 3.923, "c": 10.726, "beta": 90}, "sites": [["Sr", "1a", 0.0034, 0, -0.0004], ["Sr", "1a", 0.4496, 0, 0.4911], ["La", "1a", 0.2205, 0, 0.2671], ["La", "1a", 0.2239, 0, 0.7668], ["La", "1a", 0.5012, 0, 0.9897], ["La", "1a", 0.7174, 0, 0.7102], ["La", "1a", 0.7402, 0, 0.2089], ["La", "1a", 0.9492, 0, 0.484], ["Cu", "1b", 0.199, 0.5, 0.5194], ["Cu", "1b", 0.2531, 0.5, 0.0192], ["Cu", "1b", 0.4741, 0.5, 0.2396], ["Cu", "1b", 0.6965, 0.5, 0.4616], ["Cu", "1b", 0.755, 0.5, 0.9613], ["Cu", "1b", 0.9766, 0.5, 0.2407], ["Cu", "1b", 0.976, 0.5, 0.7397], ["Fe", "1b", 0.4743, 0.5, 0.7385], ["O", "1a", 0.1891, 0, 0.5249], ["O", "1a", 0.2612, 0, 0.0239], ["O", "1a", 0.4741, 0, 0.233], ["O", "1a", 0.4748, 0, 0.7476], ["O", "1a", 0.7023, 0, 0.4597], ["O", "1a", 0.7493, 0, 0.9599], ["O", "1a", 0.9766, 0, 0.2459], ["O", "1a", 0.9752, 0, 0.7329], ["O", "1b", 0.0657, 0.5, 0.4028], ["O", "1b", 0.1083, 0.5, 0.8583], ["O", "1b", 0.1363, 0.5, 0.1517], ["O", "1b", 0.3124, 0.5, 0.6549], ["O", "1b", 0.342, 0.5, 0.3584], ["O", "1b", 0.3898, 0.5, 0.9061], ["O", "1b", 0.5718, 0.5, 0.5858], ["O", "1b", 0.6026, 0.5, 0.1168], ["O", "1b", 0.6391, 0.5, 0.8286], ["O", "1b", 0.8173, 0.5, 0.3331], ["O", "1b", 0.8488, 0.5, 0.6158], ["O", "1b", 0.8751, 0.5, 0.0895]], "relaxed_in": "r²SCAN+U (U = 3 eV on Cu and 2.5 eV on Fe)", "starting_structure": "a calculated one from the Materials Project"}, "ground_state": {"method": "r²SCAN+U", "program": "dft", "energy_above_hull_meV_per_atom": 5}, "notes_on_the_results": {"notes": ["By their coarse meshes of k-points, the list's energies can be several meV off.", "Spins are parallel out to 3.37 Å, and opposed in all of the Cu1–Fe pairs at 3.78 Å and in all of the Cu2–Cu6 pairs at 3.80 Å. The pairs that O bridges at over 140° are Cu–O–Fe at 3.78 to 3.85 Å (156 to 167°), all opposed; Cu–O–Cu at 3.80 to 4.24 Å (160 to 179°), 73% opposed; and Fe–O–Fe at 3.92 Å (174°), all opposed.", "This is the lowest state found from 56 collinear starts. The list's distances and energies, per Cu or Fe atom, are from rougher runs with fewer k-points, on the structure relaxed from parallel spins. With the two compared states relaxed and with the full k-points, this state lies 99 meV per Cu or Fe atom below the state whose large Cu and Fe spins are parallel. The list leaves out further states, from −59 up.", "The electrons with a U may settle in several states, and this is the lowest that a search found in this cell. A run that starts from free atoms' orbitals, with high parallel spins, ends instead in a metal. That lies 2 meV per atom above the lowest state that a search of the orbitals finds, with both on a starting guess that a learned potential had relaxed and DFT hadn't."]}}